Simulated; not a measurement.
{"formula": "Y2AgSn", "space_group": "Amm2", "property": "Mössbauer parameters", "of": {"nucleus": "119Sn"}, "method": {"name": "r²SCAN", "program": "dft", "known_error": "In our tests its isomer shifts missed 27 measured ones by 0.12 mm/s on average, and its splittings were typically a quarter off, and too large for tin(II)."}, "notes": ["The parameters are for atoms at rest. Velocities are for the γ ray of 23.87 keV. The splitting has the sign of eQVzz, for the excited level's tabulated quadrupole moment Q of −132 mb (Stone, IAEA, INDC(NDS)-0833, 2021).", "The isomer shift is against CaSnO₃ or SnO₂, from the density at the nucleus by a straight line that is fitted to the measured shifts of 27 sites. How well it ranks similar crystals hasn't been tested.", "Spin–orbit coupling is left out, which can move the gradients at and beside Sn. In our tests it moved some heavy elements' by next to nothing, and Bi's in Bi₂Se₃ by over half."], "structure": {"cell": {"a": 4.445, "b": 4.228, "c": 11.323}, "sites": [["Y", "2a", 0, 0, 0], ["Y", "2b", 0.5, 0, 0.2795], ["Ag", "2a", 0, 0, 0.7253], ["Sn", "2b", 0.5, 0, 0.5594]], "relaxed_in": "r²SCAN", "starting_structure": "a guess, made by putting other elements into a known structure and scaling its cell"}, "values": {"sites": {"Sn": {"isomer_shift_mm_per_s": 1.76, "quadrupole_splitting_mm_per_s": 0.4, "Vzz_1e21_V_per_m2": -4.77, "asymmetry": 0.07, "Vzz_axis": "along b"}}}, "ground_state": {"method": "r²SCAN", "program": "dft", "energy_above_hull_meV_per_atom": 68, "magnetic_order": "none"}, "notes_on_the_results": {"notes": ["By Löwdin's projections, Sn's valence shell holds 1.38 s and 3.51 p electrons, of which the p orbital along the axis of Vzz holds 1.16 electrons, and the two across it 1.17 each on average. These counts move charge from anions to cations, so they compare only between sites with like neighbours, and to about 0.03 electron. In our tests an imbalance of under 0.2 electron followed the gradient poorly. In a few test crystals an s electron was worth about +3.6 mm/s of shift, and a p electron −0.4."]}, "run_times": {"this_property": ["r²SCAN single point with electric field gradients, 2 runs (4 atoms): 22 s (3,900 k-points) and 47 s (9,600 k-points) on 16 vCPUs (AMD EPYC).", "r²SCAN single point (4 atoms, 1,944 k-points): 70 s on 4 vCPUs (AMD EPYC).", "Together these used 23 vCPU-minutes."]}}